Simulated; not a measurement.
{"formula": "BaSrZnS3", "space_group": "Pnma", "property": "orbital make-up of the electronic states", "method": {"name": "r²SCAN+rVV10, with Löwdin's projections of the states", "program": "our DFT code", "known_error": "In our tests on 61 crystals, our DFT code and VASP agreed within 0.05 eV on a centre and 1 point on a share nine times in ten, but another choice of orbitals often changes a share by 10 to 60% of itself, and typically moves a centre by 0.1 eV, or by 0.3 for an early metal's d and 0.7 for a metal's p."}, "notes": ["Our DFT code projects the states on free atoms' orbitals, made orthogonal by Löwdin's method, and our own script averages over energy, so counts and shares are approximate.", "A shell's centre is the mean energy of the middle 80% of its filled states, over all its element's atoms, and its marks are the means around their 10% and 90% points. Its count includes its share of the bonds, so a formally empty shell has one too.", "In our tests against measurement (in arXiv:1505.05245 and arXiv:2007.11150), r²SCAN put the d states of Zn and Cd 1.6 to 3.2 eV too high.", "Energies are from the valence-band top, and states are counted down to −17 eV. A shell may have gaps between its marks, so its centre is a mean and needn't be a level. Weight in a distant band can pull a mark far out, and the centre too.", "The shares of the highest filled and the lowest empty state are means over any states that are degenerate with them. Those within 0.3 eV can differ, since a flatter band nearby can outweigh that state.", "The rest of the states lies in shells that aren't named, such as most elements' outer s, or in no orbital, as between the atoms. Most metals' empty p shells aren't projected on, so their neighbours' counts and shares take in part of that weight.", "The empty d shells of Ba and Sr are projected on for the shares, and not for the counts.", "The d shells of Ba and Sr are wide enough to take in part of the neighbours' states, so their weight in the filled states can be too high.", "These states are calculated without spin–orbit coupling, which would split Ba 5p.", "The remaining notes are on the crystal's structure and ground state.", "The gap in r²SCAN+rVV10 is typically 20 to 30% too narrow, by our tests."], "structure": {"cell": {"a": 8.935, "b": 4.182, "c": 16.093}, "sites": [["Ba", "4c", 0.0745, 0.25, 0.2052], ["Sr", "4c", 0.2709, 0.25, 0.9554], ["Zn", "4c", 0.1354, 0.25, 0.6333], ["S", "4c", 0.1879, 0.25, 0.7758], ["S", "4c", 0.3583, 0.25, 0.5597], ["S", "4c", 0.4943, 0.25, 0.1007]], "relaxed_in": "r²SCAN+rVV10", "starting_structure": "a calculated one from the Open Quantum Materials Database"}, "values": {"filled_shells": {"Ba 5p": {"electrons_per_atom": 6.0, "centre_eV": -11.59, "lower_mark_eV": -12.5, "upper_mark_eV": -10.5}, "Zn 3d": {"electrons_per_atom": 10.0, "centre_eV": -6.03, "lower_mark_eV": -6.2, "upper_mark_eV": -5.7}, "S 3p": {"electrons_per_atom": 5.4, "centre_eV": -1.48, "lower_mark_eV": -3.6, "upper_mark_eV": -0.5}}, "shares_within_0.3_eV_of_the_valence_band_top_percent": {"S 3p": 91, "Zn 3d": 3, "Sr 4d": 2, "Ba 5d": 2, "the rest": 3}, "shares_within_0.3_eV_of_the_conduction_band_bottom_percent": {"Ba 5d": 40, "Sr 4d": 25, "S 3p": 6, "the rest": 29}, "shares_of_the_highest_filled_state_percent": {"S 3p": 93, "Zn 3d": 3, "Ba 5d": 1, "the rest": 3}, "shares_of_the_lowest_empty_state_percent": {"Ba 5d": 46, "Sr 4d": 28, "S 3p": 3, "the rest": 22}}, "ground_state": {"method": "r²SCAN+rVV10", "program": "our DFT code", "energy_above_hull_meV_per_atom": 28, "magnetic_order": "none"}, "notes_on_the_results": {"notes": ["The highest energy at which Ba 5p holds most of the states is −11.42 eV, with no empty range between that and the next filled states."]}, "run_times": {"this_property": ["Our DFT code, r²SCAN+rVV10 single point with density of states, 2 runs (24 atoms, 54 k-points, 364-point k-mesh for the density of states): 60 to 68 s each on 16 vCPUs (AMD EPYC).", "Of these, the runs added for the analysis of the shells (methods run: r²SCAN+rVV10) used 18 vCPU-minutes.", "Of these, the runs added for the analysis of the band edges (methods run: r²SCAN+rVV10) used 16 vCPU-minutes.", "A calculation may also rest on runs that weren't added for it."]}}